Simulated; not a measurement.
{"formula": "La3Ni2Rh6Pt", "space_group": "R-3m", "property": "electric field gradients and quadrupole couplings", "method": {"name": "r²SCAN", "program": "our DFT code", "known_error": "These runs use's own PAW data, which differ from the ground state's."}, "notes": ["The gradients are for atoms at rest. Vzz is the tensor's principal value of largest size. A coupling is the size of eQVzz/h, for the isotope's tabulated quadrupole moment Q (Stone, IAEA, INDC(NDS)-0833, 2021). A site's number counts its element's sites in the structure's order.", "Spin–orbit coupling is left out, which can move the gradients at and beside Pt. In our tests it moved some heavy elements' by next to nothing, and Bi's in Bi₂Se₃ by over half.", "We haven't compared a gradient at Pt with measurement, so the known error doesn't cover it."], "caution": "Some of these results are doubtful; see the notes after them.", "values": {"sites": {"La1": {"Vzz_1e21_V_per_m2": 14.6, "asymmetry": 0.0, "isotope": "139La", "quadrupole_coupling_size_MHz": 72.8, "highest_NQR_line_MHz": 15.6}, "La2": {"Vzz_1e21_V_per_m2": 1.99, "asymmetry": 0.0, "isotope": "139La", "quadrupole_coupling_size_MHz": 9.89, "highest_NQR_line_MHz": 2.12}, "Ni": {"Vzz_1e21_V_per_m2": 2.16, "asymmetry": 0.0, "isotope": "61Ni", "quadrupole_coupling_size_MHz": 8.47, "highest_NQR_line_MHz": 4.23}, "Rh": {"Vzz_1e21_V_per_m2": -7.46, "asymmetry": 0.37}, "Pt": {"Vzz_1e21_V_per_m2": -28.7, "asymmetry": 0.0, "Vzz_axis": "along c"}}}, "structure": {"cell": {"a": 5.333, "c": 25.625}, "sites": [["La", "3a", 0, 0, 0], ["La", "6c", 0, 0, 0.1375], ["Ni", "6c", 0, 0, 0.3331], ["Rh", "18h", 0.1658, 0.8342, 0.2556], ["Pt", "3b", 0, 0, 0.5]], "relaxed_in": "r²SCAN", "starting_structure": "a calculated one from the Open Quantum Materials Database"}, "ground_state": {"method": "r²SCAN", "program": "our DFT code", "energy_above_hull_meV_per_atom": 0, "magnetic_order": "none"}, "notes_on_the_results": {"notes": ["By Löwdin's projections in our DFT code, Pt's d orbitals hold 8.93 electrons, and dxy + dx²−y² − (dxz + dyz)/2 − dz² is +0.11, with z along the axis of Vzz. These counts move charge from anions to cations, so they compare only between sites with like neighbours, and to about 0.03 electron. A positive imbalance makes Vzz more positive, but uneven p orbitals, which aren't counted, often outweigh it.", "The gradient at Pt is what is left of large parts that cancel.", "The gradient at Ni is less sure than the known error says. In our repeats of gradients over 0.3 × 10²¹ V/m² that passed our other checks, our DFT code's and VASP's sizes differed by over a quarter at 17 of 48 sites of Ni, against 4% of the sites of most other elements.", "At La1, La2, Ni and Rh, a coarser mesh of k-points may change the gradient by up to a quarter, or by 0.04 × 10²¹ V/m² where it is small."]}, "run_times": {"this_property": ["Our DFT code, r²SCAN single point with electric field gradients (12 atoms, 864 k-points): 80 s on 4 vCPUs (Intel Xeon).", "Our DFT code, r²SCAN single point with electric field gradients on a coarser k-mesh as a check (12 atoms, 500 k-points): 66 s on 4 vCPUs (Intel Xeon).", "Our DFT code, r²SCAN single point (12 atoms, 500 k-points): 47 s on 4 vCPUs (AMD EPYC).", "Together these used 13 vCPU-minutes."]}}